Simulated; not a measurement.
{"film": "amorphous In–Ga–Zn oxide (In:Ga:Zn = 1:3:6)", "defect": "an oxygen vacancy", "series": "Oxygen vacancies in amorphous In–Ga–Zn oxide (In:Ga:Zn = 1:3:6), from site to site", "method": "Plane-wave PAW DFT in our DFT code, at the one k-point (¼, ¼, ¼) and at the film's own fixed lattice. r²SCAN found the structures, with the middle of a smooth cutoff at 330 eV in the searches and then at 540 eV. HSE06, DD-PBE0 and HISS are single points at those structures, at 510 eV. DD-PBE0 has 1/ε∞ = 0.288 of exact exchange, by the film's calculated ε∞, and HISS is a double range-separated hybrid. An even number of electrons was relaxed without spin, and then tested for a lower magnetic state in r²SCAN, but in the hybrids only at saddles with a narrow gap. \"HSE06, relaxed\" is no single point, but has each structure converged again in HSE06. At each charge DFT relaxed starting structures about the site, and for a full shell that stayed there a learned potential proposed more. The lowest form at the site was taken, which needn't be the lowest in the cell. Where hops were searched, it then settled, step by step, into any lower minimum that it reaches with its electrons kept, either over less than 0.2 eV or, if that minimum is no hop away, by a way no higher than its lowest hop. Values are for the settled form unless they say otherwise. A vacancy lies at that O site of the perfect film which is left over when all O are matched to those by the least movement, so it can move while trapped electrons stay on some of the same metals. An ionised one often settles at another site, and its main level then includes that move. Annealing, which wasn't done, would let an ionised one find lower sites and the glass close up further about it, and so raise its levels. A formation energy has the Fermi level at the conduction edge, counts O from ½O₂ and H from ½H₂ at rest, and has Kumagai and Oba's correction for a charge's images. A level (q/q′) is the Fermi level at which those charges tie. Levels are counted from the same method's conduction edge in the perfect cell, with its atoms at rest, so a negative one is in the gap and a positive one in the band. That edge is at Γ, from a 2×2×2 mesh. Electrons that spread over more than a quarter of the atoms are the band's, and give no value. Atoms' shares and charges, lengths and harmonic wavenumbers are r²SCAN's. A free energy adds the ideal gas and three modes for each atom that comes or goes, and no other change in the film's vibrations or edges. To see whether the glass itself had relaxed, each full shell's form was undone, with any missing O put back in the best of up to 25 holes. A form one hop away wasn't, and may include such a gain. It's the end of one of the lowest few hops, and others may end lower. In, Ga and Zn count as bonded to O within 2.65, 2.35 and 2.5 Å, and to H within 2.45, 2.2 and 2.25. A bond to O is broken or made if it passes that by 0.15 Å on both sides. Coordinates are in Å from the O, the vacant site, the H or the middle of two H.", "film's_making": "The film is modelled by 8 cubic, periodic and stoichiometric cells of 154 atoms, with no surface and no hydrogen of their own. A learned potential cooled each from a melt, at 10 K/ps from 1,900 to 700 K, at no pressure. r²SCAN relaxed the cells to zero pressure, though a cube keeps a shear stress of about 1 GPa, and aged them: it put a vacancy (neutral, and +2) or a proton at each O, or a hydride beside each metal atom, relaxed, undid that and relaxed again, and kept any form that was over 0.04 eV lower with no O–O or metal–metal bond. A wider search can still find lower ones. A sputtered or ALD film isn't made so, and its structure may differ.", "known_errors": "At 34 sites r²SCAN's search was repeated with twice the effort and another seed. Of their 60 forms, 49 kept their energy within 0.05 eV. Seven came out lower, by up to 0.4 eV (about 30% of r²SCAN's gap), and four higher, by up to 0.75. Forms in five compositions were relaxed again in cells eight times as large, in r²SCAN at the lower cutoff and with no new search. Some bare vacancies then gave their electrons to the band, and fell by 0.4 to 1.5 eV (30% of r²SCAN's gap or more), so the small cell can hold forms that a film wouldn't. They were all three neutral ones whose filled level lay within 0.3 eV of the conduction edge, three of 13 from there to 0.7, and seven of nine at +1 within 0.6, but none of 13 deeper forms. With electrons kept at the defect, 39 levels moved by 0.05 eV (root mean square; 4% of that gap), and 81 formation energies by 0.06, but 20 others, in which more than five atoms move over 0.5 Å, by 0.18 (15%). At the same structures, 16 r²SCAN levels differed in VASP by 0.04 eV, and 40 formation energies by 0.07 (root mean squares; 3 and 5% of the gap). From each method's conduction edge, 29 levels lay on average 0.57 eV higher in r²SCAN than in the RPA with G₀W₀'s edge, and 0.40 higher in HSE06 (19 and 14% of G₀W₀'s gap). DD-PBE0's and HISS's differed from the RPA's by 2 and 5% of it (root mean squares), though their gaps are 17% wider. Where the ionised vacancy barely stays at its site, how far it settles depends on the search. ", "lab_check": "We found no measured thermodynamic level or formation energy of this defect in an amorphous film, so those and their trends with composition are unchecked. In crystalline ZnO, each method makes the vacancy deep, with no stable +1 charge, as is observed. Its filled level's depth there was 32% (1.0 eV) less than its absorption peak's energy in HSE06, which misses our bar of 0.8 eV, and 9 to 11% less in DD-PBE0 and HISS. With no bar set, 53 neutral vacancies' filled levels in amorphous InGaZnO₄ were compared with the mean optical depths of states in two sorts of transistor, which were put down to vacancies only by comparison with DFT. On average HSE06's were 17 and 31% too shallow, DD-PBE0's 36 and 13% too deep, and HISS's within 15%. HSE06's gap of amorphous InGaZnO₄ is 21% under measured ones, and DD-PBE0's and HISS's are 8 to 9% over.", "cell": {"atoms": "In7 Ga21 Zn42 O84", "side_Å": 12.47, "film's_density_g/cm³": 5.44}, "site": "cell 4, site 70 (GaZn2), an O that was chosen at random, apart from its cell's others", "that_O_in_the_perfect_film": {"its_metals_(and_how_many_O_each_has)": "Ga at 1.82 Å (4 O), Zn at 1.87 Å (4 O), Zn at 1.94 Å (4 O)", "Bader_charge_e": -1.29, "electron's_potential_energy_over_the_mean_at_O_eV": 0.03, "atoms_within_3.5_Å_xyz": "O 0.00 0.00 0.00; Ga -0.16 -0.03 1.81; Zn -0.18 1.67 -0.82; Zn -0.47 -1.62 -0.96; Ga 2.22 -0.29 -1.66; O 1.16 1.15 -2.27; O -1.85 0.83 2.00; O 1.32 -1.91 -1.76; O 1.22 1.04 2.59; O -1.88 -2.42 0.07; O -0.34 -1.63 2.59; O 1.35 2.80 0.09; O 3.15 0.27 -0.16; O -1.23 -1.19 -2.77"}, "cell's_gap_eV": {"r²SCAN": 1.55, "HSE06": 2.72, "DD-PBE0": 3.8, "HISS": 3.62, "HSE06, relaxed": 2.79}, "calculated_static_permittivity_in_the_correction": 11.7, "charges": [{"charge": "+2", "starting_structures": "27, of which 1 went to another place or bonding", "film's_change": {"furthest_move": "Zn by 1.56 Å", "move_over_0.5_Å": "6 Zn, 9 O and 2 Ga", "bonds_broken": "1 Ga–O and 8 Zn–O", "bonds_made": "2 Ga–O and 6 Zn–O"}, "atoms_within_3.5_Å_xyz": "Zn -0.14 1.75 -0.50; O -1.01 1.06 1.18; Ga -0.04 -0.05 2.40; O -1.95 -1.46 -0.13; Zn -0.60 -2.00 -1.32; O 1.00 1.09 -2.05; Zn -2.66 0.39 0.36; Ga 2.20 -0.31 -1.68; O 1.27 -1.90 -1.72; O -0.60 -1.74 2.31; O 3.05 0.26 -0.13; O 1.56 0.97 2.60; O 1.39 2.87 0.16", "formation_energy_eV": {"r²SCAN": 3.75, "HSE06": 4.1, "DD-PBE0": 5.09, "HISS": 5.25, "HSE06, relaxed": 4.25}, "of_which_the_images'_correction_in_r²SCAN_eV": 0.4, "a_lower_form_one_hop_away": {"hop": "the vacancy moves", "barrier_in_r²SCAN_eV": 0.36, "formation_energy_eV": {"r²SCAN": 2.96, "HSE06": 3.23, "DD-PBE0": 4.18, "HISS": 4.29, "HSE06, relaxed": 3.36}}}, {"charge": "+1", "starting_structures": "6, of which 1 gave electrons to the conduction band", "trapped_electrons": {"of_the_highest_filled_level": "Zn with 3 O has 20% (and gains 0.27 e), Ga with 3 O has 18% (and gains 0.47 e)", "closest_of_those_metals": "Zn–Ga at 2.55 Å, against 3.13 in the perfect film"}, "film's_change": {"furthest_move": "Zn by 2.42 Å", "move_over_0.5_Å": "2 Zn, 2 Ga and 4 O", "bonds_broken": "2 Ga–O and 4 Zn–O", "bonds_made": "2 Ga–O and 4 Zn–O"}, "trapped_electrons'_Kohn–Sham_level_eV": {"r²SCAN": -1.46, "HSE06": -2.34, "DD-PBE0": -3.37, "HISS": -3.13, "HSE06, relaxed": -2.23}, "formation_energy_eV": {"r²SCAN": 3.97, "HSE06": 4.17, "DD-PBE0": 4.69, "HISS": 4.88, "HSE06, relaxed": 4.24}, "of_which_the_images'_correction_in_r²SCAN_eV": 0.08}, {"charge": "0", "starting_structures": "34, of which 6 gave electrons to the conduction band", "trapped_electrons": {"of_the_highest_filled_level": "Zn with 3 O has 22% (and gains 0.46 e), Ga with 3 O has 20% (and gains 0.72 e)", "closest_of_those_metals": "Zn–Ga at 2.34 Å, against 3.13 in the perfect film"}, "film's_change": {"furthest_move": "Zn by 2.37 Å", "move_over_0.5_Å": "2 Zn, 2 Ga and 5 O", "bonds_broken": "2 Ga–O and 3 Zn–O", "bonds_made": "2 Ga–O and 4 Zn–O"}, "atoms_within_3.5_Å_xyz": "Ga -0.70 -0.55 1.24; Zn 1.25 0.65 0.79; O -1.70 -1.78 0.10; Zn -0.47 -2.19 -1.25; O 1.19 1.05 -2.30; O -2.00 0.76 1.82; Ga 2.23 -0.37 -1.85; O 1.35 -1.99 -1.79; O 3.00 0.19 -0.17; O 1.45 2.69 0.26; O -0.90 -1.79 2.58; O -1.21 -1.21 -2.88; O 1.90 1.26 2.60", "trapped_electrons'_Kohn–Sham_level_eV": {"r²SCAN": -0.9, "HSE06": -1.61, "DD-PBE0": -2.58, "HISS": -2.21, "HSE06, relaxed": -1.65}, "formation_energy_eV": {"r²SCAN": 3.19, "HSE06": 3.08, "DD-PBE0": 3.13, "HISS": 3.41, "HSE06, relaxed": 3.1}}], "level_(+2/0)_from_the_conduction_edge_eV": {"r²SCAN": -0.28, "HSE06": -0.51, "DD-PBE0": -0.98, "HISS": -0.92, "HSE06, relaxed": -0.58}, "that_level_with_the_lower_forms_one_hop_away_eV": {"r²SCAN": 0.12, "HSE06": -0.08, "DD-PBE0": -0.52, "HISS": -0.44, "HSE06, relaxed": -0.13}, "stable_charge_at_the_conduction_edge,_before_any_hop": {"r²SCAN": "0", "HSE06": "0", "DD-PBE0": "0", "HISS": "0", "HSE06, relaxed": "0"}, "those_methods_agree_on_it": true, "levels_with_every_charge_at_the_chosen_site_eV": {"(+2/+1)": {"r²SCAN": 0.22, "HSE06": 0.07, "DD-PBE0": -0.41, "HISS": -0.37, "HSE06, relaxed": -0.01}, "(+1/0)": {"r²SCAN": -0.78, "HSE06": -1.09, "DD-PBE0": -1.55, "HISS": -1.47, "HSE06, relaxed": -1.14}}, "correlation_energy_U_there,_the_second_electron's_level_less_the_first's_eV": {"r²SCAN": -1.0, "HSE06": -1.16, "DD-PBE0": -1.15, "HISS": -1.1, "HSE06, relaxed": -1.13}, "notes": ["At charge +2, the film doesn't go back once the defect is undone, but in r²SCAN stays 0.46 eV over where it began.", "At charge +1, the program warns of unconfirmed_state in r²SCAN, HSE06, DD-PBE0, HISS and relaxed HSE06.", "At charge 0, the film doesn't go back once the defect is undone, but in r²SCAN stays 0.44 eV over where it began.", "In r²SCAN, the other charge is the stable one after that hop."], "note_on_the_runs": "A run of rough relaxations has up to four, with the time of all and the steps of the longest.", "run_times": ["rough r²SCAN relaxations of a search, in our DFT code, 34 runs (153 to 154 atoms): 46 to 1,171 s each on 8 vCPUs (AMD EPYC, Intel Xeon).", "relaxations with a learned potential, and not DFT, 2 runs (153 atoms): 5 s each on one shared H100.", "r²SCAN relaxation and single point, in our DFT code, 5 runs (153 to 154 atoms): 226 to 712 s each on 8 vCPUs (AMD EPYC, Intel Xeon).", "single points in HSE06, DD-PBE0, HISS, with the search for lower states, in our DFT code (153 atoms): 47 s on one H100.", "HSE06 relaxation and single point, in our DFT code (153 atoms): 21 s on one H100.", "rough r²SCAN relaxations of a search, in our DFT code, 11 runs (153 to 154 atoms): 164 to 1,783 s each on 4 vCPUs (AMD EPYC, Intel Xeon).", "single points in HSE06, DD-PBE0, HISS, with the search for lower states, in our DFT code, 3 runs (153 to 154 atoms): 34 to 137 s each on one H200.", "HSE06 relaxation and single point, in our DFT code, 3 runs (153 to 154 atoms): 23 to 50 s each on one H200.", "the molecule O₂ in each method, in our DFT code (2 atoms): 270 s on 8 vCPUs (AMD EPYC).", "r²SCAN force constants by finite differences, in our DFT code (154 atoms): 227 s on 8 vCPUs (AMD EPYC).", "r²SCAN relaxation and single point, in our DFT code (154 atoms): 20 s on one H200.", "single points in r²SCAN, HSE06, DD-PBE0, HISS, with the search for lower states, in our DFT code (154 atoms): 100 s on one H200.", "single points in HSE06, with the search for lower states, in our DFT code (154 atoms): 30 s on one H200."]}